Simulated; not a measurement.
{"formula": "TaV2Ir", "space_group": "P4_2/mmc", "property": "orbital make-up of the electronic states", "method": {"name": "r²SCAN, with Löwdin's projections of the states", "program": "our DFT code", "known_error": "In our tests on 61 crystals, our DFT code and VASP agreed within 0.05 eV on a centre and 1 point on a share nine times in ten, but another choice of orbitals often changes a share by 10 to 60% of itself, and typically moves a centre by 0.1 eV, or by 0.3 for an early metal's d and 0.7 for a metal's p."}, "notes": ["Our DFT code projects the states on free atoms' orbitals, made orthogonal by Löwdin's method, and our own script averages over energy, so counts and shares are approximate.", "A shell's centre is the mean energy of the middle 80% of its filled states, over all its element's atoms, and its marks are the means around their 10% and 90% points. Its count includes its share of the bonds, so a formally empty shell has one too.", "Energies are from the Fermi level, and states are counted down to −12 eV, or −17 for Ta 5d and V 3d. A shell may have gaps between its marks, so its centre is a mean and needn't be a level. Weight in a distant band can pull a mark far out, and the centre too.", "Densities of states are of both spins, and are converged to about 5%, except beside narrow peaks and in dips. Those at the Fermi level are averaged over about 0.1 eV, so beside a steep edge they take in its tail.", "The rest of the states lies in shells that aren't named, such as most elements' outer s, or in no orbital, as between the atoms. Most metals' empty p shells aren't projected on, so their neighbours' counts and shares take in part of that weight.", "These states are calculated without spin–orbit coupling, which would split Ir 5d and Ta 5d."], "values": {"filled_shells": {"Ta 5d": {"electrons_per_atom": 4.1, "centre_eV": -2.81, "lower_mark_eV": -5.3, "upper_mark_eV": -0.8}, "V 3d": {"electrons_per_atom": 3.9, "centre_eV": -1.84, "lower_mark_eV": -4.5, "upper_mark_eV": -0.5}, "Ir 5d": {"electrons_per_atom": 7.8, "centre_eV": -3.91, "lower_mark_eV": -5.1, "upper_mark_eV": -2.0}}, "states_at_the_fermi_level_per_eV_per_atom": 0.51, "mean_states_per_eV_per_atom_in_ranges_from_the_fermi_level": {"−1.5 to 0 eV": 0.99, "−0.3 to 0 eV": 0.47, "0 to 0.3 eV": 0.84, "0 to 1.5 eV": 1.07}, "shares_at_the_fermi_level_percent": {"V 3d": 62, "Ta 5d": 17, "Ir 5d": 11, "the rest": 10}, "states_at_the_fermi_level_per_eV_per_atom_of_its_element": {"Ta 5d": 0.34, "V 3d": 0.64, "Ir 5d": 0.23}}, "structure": {"cell": {"a": 4.854, "c": 5.018}, "sites": [["Ta", "2e", 0, 0, 0.25], ["V", "4k", 0.2517, 0.5, 0.5], ["Ir", "2c", 0, 0.5, 0]], "relaxed_in": "r²SCAN", "starting_structure": "a calculated one from the Open Quantum Materials Database"}, "ground_state": {"method": "r²SCAN", "program": "our DFT code", "energy_above_hull_meV_per_atom": 83, "magnetic_order": "none"}, "notes_on_the_results": {"notes": ["Within 1.5 eV of the Fermi level the density of states, per eV and atom and averaged over about 0.1 eV, is highest (1.75) at the lower end of that range. Within 1.5 eV of the Fermi level it is lowest (0.45) at −0.15 eV."]}, "run_times": {"this_property": ["Our DFT code, r²SCAN single point with density of states (8 atoms, 448 k-points, 2,548-point k-mesh for the density of states): 18 s on 16 vCPUs (Intel Xeon)."]}}